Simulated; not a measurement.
{"formula": "Ba2YCu4O8", "space_group": "Cmmm", "property": "the elastic constants, and the bulk, shear and Young's moduli", "method": {"name": "small strains, starting from the crystal as relaxed in SCAN", "program": "VASP 6.6.1", "run_in": "SCAN", "as_run": ["VASP strained the relaxed crystal, in SCAN."], "in_general": "The cell is strained slightly along each independent direction, its atoms are relaxed, and the elastic constants are read from the stresses, in the ground state's own method and magnetic order. The moduli are Hill's means for a dense polycrystal at 0 K. They say how a perfect crystal gives at first, and nothing of when it yields or breaks. Our DFT code, VASP or ABINIT gives the forces and stresses, and our own scripts fit the constants to them. Outside our DFT code they also relax the atoms, and they correct VASP's stress for its cutoff.", "caveats": ["The ground state's runs didn't search the filling of the open d or f shell, so a state of lower energy, perhaps with a gap, may have been missed."]}, "notes": ["VASP strained the relaxed crystal, in SCAN."], "structure": {"cell": {"a": 3.851, "b": 27, "c": 3.854}, "sites": [["Ba", "4i", 0, 0.1351, 0], ["Y", "2a", 0, 0, 0], ["Cu", "4j", 0, 0.287, 0.5], ["Cu", "4j", 0, 0.4388, 0.5], ["O", "4i", 0, 0.447, 0], ["O", "4j", 0, 0.0527, 0.5], ["O", "4j", 0, 0.2179, 0.5], ["O", "4j", 0, 0.3542, 0.5]], "relaxed_in": "SCAN", "starting_structure": "a measured one from the Crystallography Open Database"}, "values": {"bulk_modulus_in_GPa": null, "shear_modulus_in_GPa": null, "Young's_modulus_in_GPa": null}, "notes_on_the_results": {"notes": ["Stiffness: no result. A strained cell's calculation didn't finish."]}, "run_times": {"this_calculation": ["The learned potential PET-OMat, finite-difference Hessian to precondition DFT's relaxation, 5 runs (30 atoms): 10 to 12 s each on 4 vCPUs (Intel Xeon), summing to 54 s.", "VASP, SCAN relaxation in a fixed cell for the elastic constants, 4 runs (30 atoms, 324 k-points, spin-polarised): from 2.1 h (3 steps) to 5.0 h (5 steps) on 32 vCPUs, summing to 14 h.", "VASP, SCAN relaxation in a fixed cell for the elastic constants, unfinished (30 atoms, 324 k-points, spin-polarised): 11 h on 32 vCPUs (AMD EPYC).", "Together these used 797 vCPU-hours."]}}